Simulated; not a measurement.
{"formula": "NiMnSc2O6", "space_group": "P2_1/c", "property": "relaxed structure and formation energy", "method": {"name": "r²SCAN+U (U = 2.4 eV on Ni and 1.7 eV on Mn)", "program": "dft", "known_error": "On oxides and halides with a U in our tests, it missed measured formation enthalpies by 0.03 eV per atom and volumes by 1% on average. Its competing phases and elements may have used any of our builds. Put on one zero, their energies agreed within 0.13 meV per atom in nine of ten, but about one magnetic run in fifty ended in another state."}, "notes": ["A learned potential took the relaxation's first steps, and DFT finished it. No distortion of lower symmetry was looked for, except any that an order of spins or orbitals brings, so the crystal may be unstable against one.", "The hull is built from a list of measured and predicted phases of these elements, in the same method. Most of those were relaxed by a learned potential and then loosely by DFT, which in a few left the potential's cell as it was.", "The energies of the metals with a U, and of O₂, F₂ and Cl₂, each have a shift that is fitted to measured formation enthalpies.", "A label such as O1 counts that element's sites, in the structure's order.", "Our list of phases has no other structure of this formula, so none was compared.", "In our tests on oxides, the gap in r²SCAN with a U missed measured ones by 0.5 eV on average, and was about as often too wide as too narrow.", "r²SCAN+U can choose the wrong magnetic order, or give one to a crystal that really has none."], "structure": {"cell": {"a": 4.997, "b": 5.346, "c": 8.85, "beta": 123.5}, "sites": [["Ni", "2a", 0, 0, 0], ["Mn", "2d", 0.5, 0, 0.5], ["Sc", "4e", 0.2184, 0.0749, 0.7458], ["O", "4e", 0.1305, 0.1824, 0.4359], ["O", "4e", 0.2486, 0.7024, 0.4241], ["O", "4e", 0.3997, 0.0597, 0.2608]], "relaxed_in": "r²SCAN+U (U = 2.4 eV on Ni and 1.7 eV on Mn)", "before_relaxation": {"source": "a calculated one from the Materials Project", "space_group": "P2_1/c", "cell": {"a": 5.053, "b": 5.388, "c": 8.986, "beta": 123.42}, "sites": [["Ni", "2a", 0, 0, 0], ["Mn", "2d", 0.5, 0, 0.5], ["Sc", "4e", 0.2178, 0.0731, 0.7456], ["O", "4e", 0.1288, 0.1837, 0.4342], ["O", "4e", 0.2451, 0.7016, 0.4223], ["O", "4e", 0.402, 0.062, 0.261]]}}, "values": {"formation_energy_eV_per_atom": -2.779, "energy_above_hull_meV_per_atom": 22, "band_gap_eV": 2.14, "gap_is_direct": false, "least_direct_gap_eV": 2.33, "density_g_per_cm3": 5.05, "volume_Å3_per_atom": 9.86, "magnetic_order": "ferromagnetic", "kind_of_order_is_decided_in_this_method": true, "net_moment_μB_per_formula_unit": 5.0, "dimensions_of_bonding": 3, "is_polar": false, "nearest_neighbours_Å": {"Mn–O": 1.88, "Ni–O": 2.01, "Sc–O": 2.07}, "neighbours": {"Ni": "6 O (2 at 2.01, 2 at 2.02 and 2 at 2.08 Å) [NiO₆ octahedron, angles 85 to 95°]", "Mn": "6 O (2 at 1.88 and 4 at 1.91 Å) [MnO₆ octahedron]", "Sc": "8 O at 2.07 to 2.74 Å [1 more O at 3.14 Å]", "O1": "1 Mn at 1.88 Å, 1 Ni at 2.01 Å and 3 Sc (1 at 2.10, 1 at 2.35 and 1 at 2.59 Å)", "O2": "1 Mn at 1.91 Å, 1 Ni at 2.02 Å and 3 Sc (1 at 2.11, 1 at 2.29 and 1 at 2.74 Å)", "O3": "1 Mn at 1.91 Å, 2 Sc at 2.07 and 2.13 Å and 1 Ni at 2.08 Å"}, "shortest_distances_of_other_pairs_Å": {"Ni–Sc": 2.91, "Mn–Sc": 2.95, "Sc–Sc": 3.48, "Ni–Mn": 3.66}, "lowest_mixture_of_other_formulas": [{"formula": "Sc2O3", "space_group": "Ia-3", "share_of_atoms": 0.5, "formation_energy_eV_per_atom": -3.946, "structure_is_from": "the Materials Project"}, {"formula": "NiMnO3", "space_group": "R-3", "share_of_atoms": 0.5, "formation_energy_eV_per_atom": -1.655, "structure_is_from": "the Materials Project"}], "energy_above_that_mixture_meV_per_atom": 22}, "notes_on_the_results": {"notes": ["Through its 6 O, Ni shares faces with 2 Sc, edges with 4 Sc, and corners with 6 Mn and 2 Sc. Through its 6 O, Mn shares faces with 2 Sc, edges with 4 Sc, and corners with 6 Ni and 2 Sc. Through its 8 O, Sc shares faces with 1 Ni and 1 Mn, edges with 2 Ni, 2 Mn and 4 Sc, and corners with 1 Ni, 1 Mn and 6 Sc.", "The formation energy is relative to Ni's fitted energy, Mn's fitted energy, hcp Sc (ferromagnetic in r²SCAN, unlike the real metal; the moments lower that metal by about 40 meV per Sc atom) and O₂'s fitted energy.", "The relaxed crystal is itself among the listed phases, one from the Materials Project, and the Materials Project or the COD lists a sample in its space group.", "Occupations of the d shells' natural orbitals, out of 1 for each spin, with U = 1.7 eV on Mn and 2.4 eV on Ni: Ni, majority 1.00 × 2, 0.99, 0.98 × 2 and minority 0.99 × 3, 0.17, 0.15; Mn, majority 0.99 × 3, 0.51, 0.50 and minority 0.32, 0.31, 0.14, 0.12, 0.11.", "The band gap is indirect, from the zone-boundary point k = (0.5, 0, 0) to the zone-boundary point k = (0.5, 0.5, −0.5). Both edges of the gap belong to the majority spin. The least direct gap within one spin lies at a point near k = (0.36, 0.43, −0.19). Here k is in the reciprocal axes of the conventional cell."]}, "run_times": {"relaxation_and_ground_state": ["r²SCAN+U single point (20 atoms, 60 k-points, spin-polarised): 3 s on one H100 GPU.", "r²SCAN+U single point, 5 runs (20 atoms): from 14 s (60 k-points, light settings) to 61 s (192 k-points, spin-polarised) on 4 vCPUs, summing to 2.2 min.", "r²SCAN+U single point, 20 runs (spin-polarised): from 6 s (20 atoms, 72 k-points, light settings) to 41 s (40 atoms, 96 k-points) on 16 vCPUs, summing to 7.5 min.", "r²SCAN+U relaxation, 2 runs (spin-polarised): 13 s (20 atoms, 60 k-points, 6 steps) and 76 s (40 atoms, 32 k-points, 5 steps) on 16 vCPUs.", "r²SCAN+U relaxation (20 atoms, 60 k-points, spin-polarised, 5 steps): 4 s on one H100 GPU.", "r²SCAN+U single point with band energies, 2 runs (20 atoms, 192 k-points, spin-polarised): 27 s (bands at 54 k-points) and 41 s (bands at 125 k-points) on 16 vCPUs (Intel Xeon).", "r²SCAN+U single point with band energies (20 atoms, 192 k-points, bands at 44 k-points, spin-polarised): 4 s on one H100 GPU.", "r²SCAN+U single point with band energies (20 atoms, 192 k-points, bands at 17 k-points, spin-polarised): 50 s on 4 vCPUs (Intel Xeon 6975P-C).", "Together these used 2.9 vCPU-hours and 11 s of an H100."]}}